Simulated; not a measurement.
{"film": "amorphous In–Ga–Zn oxide (In:Ga:Zn = 1:3:2)", "defect": "one added H", "method": "Plane-wave PAW DFT in VASP 6.6.1, with the potentials In_d, Ga_d_GW, Zn, O and H, at 450 eV, in a periodic amorphous cell of about 72 metal atoms, made self-consistent at the one k-point (¼, ¼, ¼). Each run begins with a rough one in PBEsol, which in a charged cell gives a BRMIX warning, as it starts from neutral atoms. Every run is a single point at a structure that r²SCAN relaxed in our DFT code, in a cell that a learned potential had quenched. A defect's structure is a minimum from a search about one site. It needn't be the lowest there, nor its charge the stable one. The cell has one defect for about 100 O, and a uniform background cancels any charge. Its O are matched to the perfect film's by the least movement, which also names any vacant site, and a distance from the defect is from the nearest of that site and its H. r²SCAN and LAK are meta-GGAs, and HSE06 is a screened hybrid. A shift is a core electron's binding energy, as XPS sees it, less its element's mean in the perfect cell. An initial-state shift has no hole, and is that of the depth of r²SCAN's 1s level, for the metals too. A shift with the hole comes from the cost in total energy of taking an electron from one atom's O 1s, In 3d, Ga 2p or Zn 2p shell and out of the cell, while the valence electrons relax, without spin, and the atoms and the other core electrons are held. That cost less the 1s level's depth is set against its mean over eight O, or two atoms of that metal, drawn at random from the perfect cell, and the difference is added to the initial-state shift. A defect's cell is aligned with the perfect one on the levels of the half of the atoms that lie furthest from the defect. The atoms described are any hydroxyl's O, the nearest metal to any H on metal and, where electrons are trapped, the nearby metal or pair of metals whose spheres gain most s electrons in r²SCAN. Beside an H, those must also match the metals that hold the electrons in our DFT code. If that leaves no O or no metal, the most changed one is added, which is that within 4 Å whose 1s level the defect moves most, up or down. In, Ga and Zn count as bonded to O within 2.65, 2.35 and 2.5 Å, and to H within 2.45, 2.2 and 2.25, and H to O within 1.3.", "film's_making": "The film is modelled by 8 cubic, periodic and stoichiometric cells of 168 atoms, with no surface and no hydrogen of their own. A learned potential cooled each from a melt, at 10 K/ps from 1,900 to 700 K, at no pressure. r²SCAN relaxed the cells to zero pressure, though a cube keeps a shear stress of about 1 GPa, and aged them: it put a vacancy (neutral, and +2) or a proton at each O, or a hydride beside each metal atom, relaxed, undid that and relaxed again, and kept any form that was over 0.04 eV lower with no O–O or metal–metal bond. A wider search can still find lower ones. A sputtered or ALD film isn't made so, and its structure may differ.", "known_errors": "An initial-state shift can have the wrong sign beside a defect: in our first 450 or so defects, r²SCAN's hole added 0.4 to 1.0 eV at a hydroxyl, and took 0.3 to 1.0 eV from a metal with trapped electrons, 0.2 ± 0.1 from a hydride's metal and 0.1 ± 0.2 from an O beside a vacancy. Beside a charged defect that was alone, with no free carriers, the shifts would be roughly 0.2 eV higher for each positive charge and lower for each negative one, which can be 100% of them, and that isn't added. The few drawn atoms leave the zero of the shifts with a hole unsure by about 0.04 eV, or 8% of a shift of 0.5 eV. In five defects' cells, a cutoff of 600 eV or four k-points moved r²SCAN's shifts by at most 0.01 eV, or 2% of their mean size. Between gases, such shifts were within about 5% of those of PySCF with all electrons, though each metal had only two or three gases. No larger cell was tried, and no second code has repeated a film.", "lab_check": "Against hydroxyls' measured O 1s shifts in eight crystalline hydroxides and oxyhydroxides, r²SCAN's were 14% (0.16 eV) off on average, mostly too small, which passes our bar of 25%. LAK's and HSE06's were 12% off. In amorphous InGaZnO₄, ZnGa₂O₄ and ZnAl₂O₄, seven separations of O 1s from a metal's line, less the same in that metal's own oxide, were 92% (0.23 eV) off in r²SCAN, which misses that bar, though the sources themselves scatter by 0.1 to 0.3 eV. The shifts of metal–metal bonds in GaSe and InSe had the right sign and were 33% too small, but are too few for a test. No shift at a vacancy or a hydride was checked.", "series": "XPS shifts: added H atoms in amorphous In–Ga–Zn oxide (In:Ga:Zn = 1:3:2)", "cell": {"name": "cell 6, site 122", "atoms_with_no_defect": "In12 Ga36 Zn24 O96", "side_Å": 12.77, "film's_density_g/cm³": 5.48}, "charge": "−1", "hydrogen_is": "H on metal", "atoms_within_4_Å_of_the_defect_or_described_below,_by_their_numbers_in_this_cell,_xyz_in_Å": "H 168: 0.00 0.00 0.00; Ga 13: -1.26 0.71 -0.56; O 112: 2.26 -0.21 0.44; Zn 54: 0.59 -0.75 2.11; Zn 50: -1.24 -2.07 0.06; O 81: -1.27 -1.19 1.81; O 122: 0.39 -2.37 -1.07; Ga 34: 2.00 -1.52 -0.86; O 94: -1.38 0.14 -2.41; O 105: -0.92 2.45 -1.01; O 119: -2.62 0.91 0.65; O 108: 2.12 -0.18 -2.19; Zn 48: 2.65 1.29 -0.95; Ga 32: 0.34 3.33 -0.07; Zn 60: -0.56 -1.56 -3.04; O 87: 1.76 0.54 2.99; O 142: 0.24 3.05 1.76; Ga 28: -2.62 0.16 2.38; Zn 61: -0.82 2.02 -2.97; O 161: -2.51 -2.41 -1.32; O 88: 1.14 -2.61 2.46; O 111: 2.02 3.10 -0.79; O 121: -1.38 1.09 3.47", "about_this_form": ["This form came from a search for H on metal, which usually isn't the lowest at this charge: in r²SCAN a hydroxyl beside a metal–metal bond is often lower."], "atoms": [{"line": "O 1s of atom 81", "is": "the most changed O within 4 Å", "neighbours_(and_how_many_O_each_metal_has)": "Zn at 1.93 Å (4 O), Zn at 1.96 Å (4 O), Ga at 2.00 Å (5 O), Ga at 2.08 Å (5 O)", "from_the_defect_Å": 2.51, "in_the_perfect_film": "Ga at 1.85 Å (4 O), Zn at 1.90 Å (4 O), Zn at 1.91 Å (4 O)", "moved_from_there_Å": 1.14, "initial-state_shift_in_r²SCAN_eV": -0.23, "of_which_the_change_from_the_perfect_film_eV": -0.53, "shift_with_the_hole_eV": {"r²SCAN": -0.38, "LAK": -0.42, "HSE06": -0.41}}, {"line": "Ga 2p of atom 13", "is": "the nearest metal to an H on metal", "neighbours": "O at 1.83, 1.83 and 1.94 Å; H at 1.55 Å; nearest metal Zn at 2.78 Å", "from_the_defect_Å": 1.55, "in_the_perfect_film": "O at 1.80, 1.83, 1.85 and 1.93 Å; nearest metal Zn at 2.78 Å", "moved_from_there_Å": 0.24, "initial-state_shift_in_r²SCAN_eV": 0.07, "of_which_the_change_from_the_perfect_film_eV": -0.15, "shift_with_the_hole_eV": {"r²SCAN": -0.15, "LAK": -0.13, "HSE06": -0.14}}], "other_atoms_within_4_Å": {"columns": "the atom (and its neighbours), its distance from the defect in Å, its initial-state shift in r²SCAN, and the change in that from the perfect film, in eV", "rows": ["O 112 (GaZn3) 2.32 0.09 -0.20", "Zn 54 (4 O) 2.32 0.55 0.37", "Zn 50 (4 O) 2.41 0.09 0.09", "O 122 (Ga2Zn2) 2.63 0.31 -0.18", "Ga 34 (4 O) 2.66 0.13 -0.10", "O 94 (InGaZn2) 2.78 0.38 -0.19", "O 105 (Ga2Zn) 2.81 -0.11 -0.24", "O 119 (Ga2Zn) 2.85 -0.31 -0.33", "O 108 (Ga2Zn) 3.06 0.10 -0.07", "Zn 48 (4 O) 3.10 0.20 -0.05", "Ga 32 (4 O) 3.35 0.00 0.06", "Zn 60 (5 O) 3.46 0.20 -0.11", "O 87 (Ga2Zn2) 3.51 0.51 0.05", "O 142 (Ga2Zn) 3.53 0.94 0.10", "Ga 28 (5 O, was 4 O) 3.54 -0.47 -0.54", "Zn 61 (4 O) 3.68 -0.04 -0.09", "O 161 (GaZn2, was GaZn3) 3.72 -0.56 -0.13", "O 88 (InGaZn) 3.77 -0.22 -0.14", "O 111 (Ga2Zn) 3.78 -0.01 0.02", "O 121 (Ga2Zn) 3.89 -0.40 -0.15"]}, "initial-state_shifts_in_r²SCAN_of_the_cell's_96_O": {"mean_change_from_the_perfect_film_of_the_13_within_4_Å_eV": -0.15, "greatest_eV": {"here": 0.94, "at_the_same_sites_in_the_perfect_film": 0.85}, "number_over_+0.8_eV": {"here": 1, "at_the_same_sites_in_the_perfect_film": 1}}, "rough_addition_to_the_shifts_beside_the_defect_if_it_were_alone,_with_no_background_or_free_carriers,_as_a_point_charge_in_the_film's_calculated_static_permittivity_eV": -0.23, "mean_seconds_for_one_hole_on_16_vCPUs,_with_the_last_two_starting_from_r²SCAN's_orbitals": {"the start in PBEsol": 282, "r²SCAN": 478, "LAK": 440, "HSE06": 3046}, "run_times": ["r²SCAN ground state, with core levels and field gradients, in VASP, 2 runs (168 to 169 atoms): 1,035 to 1,169 s each on 16 vCPUs (AMD EPYC).", "single points with a core hole in r²SCAN, then LAK, then HSE06, in VASP, 2 runs (169 atoms): 3,914 to 4,579 s each on 16 vCPUs (AMD EPYC).", "LAK ground state, with core levels and field gradients, in VASP (169 atoms): 993 s on 16 vCPUs (AMD EPYC).", "HSE06 ground state, with core levels and field gradients, in VASP (169 atoms): 3,087 s on 16 vCPUs (AMD EPYC)."]}